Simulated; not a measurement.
{"formula": "BaSb2Xe5F22", "space_group": "Fmmm", "property": "surface energy and band edges", "of": {"face": "(1 1 1)", "terminations": ["3 F, with F at 0.43 Å and F at 0.69 Å beneath it as cut", "F, with 4 F at 1.41 Å beneath it as cut"]}, "method": {"name": "r²SCAN on a slab", "program": "dft"}, "notes": ["The cut breaks 3.9 Ba–F (2.77 to 2.97 Å) bonds per nm², for the two new faces together.", "The slab's two sides differ, so its energy and stress are their means, and any pair of numbers is in the order of the terminations.", "The slab is bare and stoichiometric. A learned potential (PET-OMat) chose its cut.", "The values leave out spin–orbit coupling.", "The remaining notes are on the crystal's structure and ground state.", "The gap of a halide in r²SCAN is typically 25 to 35% too narrow, by our tests."], "caution": "Some of these results are doubtful; see the notes after them.", "structure": {"cell": {"a": 12.271, "b": 13.779, "c": 13.706}, "sites": [["Ba", "4a", 0, 0, 0], ["Sb", "8d", 0.25, 0, 0.25], ["Xe", "4b", 0, 0, 0.5], ["Xe", "8c", 0, 0.25, 0.25], ["Xe", "8e", 0.25, 0.25, 0], ["F", "8h", 0, 0.3544, 0], ["F", "16m", 0, 0.1787, 0.1215], ["F", "16n", 0.1227, 0, 0.1704], ["F", "16o", 0.1838, 0.1162, 0], ["F", "32p", 0.1857, 0.0971, 0.3284]], "relaxed_in": "r²SCAN", "starting_structure": "a measured one from the Crystallography Open Database", "slab": {"atoms": 90, "thickness_A": 22.9, "surface_cell": {"a": 9.2, "b": 9.23, "gamma": 63.7}}}, "values": {"mean_surface_energy_J_per_m2": null, "ionisation_energy_eV": null, "electron_affinity_eV": null}, "ground_state": {"method": "r²SCAN", "program": "dft", "energy_above_hull_meV_per_atom": 0, "magnetic_order": "none"}, "notes_on_the_results": {"notes": ["As cut, the slab has an electric field inside, from a polar cut or from charge that passes between its sides, and it wasn't relaxed. Another termination of this face needn't have one. Such a field tilts a slab's levels, and makes its energy depend on its thickness. So its figures are unreliable, and none is given as a value."], "on_the_method": {"known_error": "None applies, since it gives no value."}}, "run_times": {"this_property": ["The learned potential PET-OMat, first guess at the structure, which DFT may not use (30 atoms): 12 s on 4 vCPUs (AMD EPYC).", "The learned potential PET-OMat, screening and relaxations of candidate slabs, 5 runs (at most 128 atoms): from 5.2 min (1 face) to 21 min (13 faces) on 16 vCPUs, summing to 49 min.", "r²SCAN single point, 19 runs: from 10 s (60 atoms, 4 k-points, cell with vacuum) to 22 min (150 atoms, 24 k-points, cell with vacuum) on 16 vCPUs, summing to 53 min.", "r²SCAN single point, 4 runs (30 atoms, 36 k-points): 45 to 62 s each on 4 vCPUs (Intel Xeon), summing to 3.4 min.", "r²SCAN relaxation in a fixed cell, 2 runs (4 k-points, cell with vacuum): 33 s (60 atoms, 7 steps) and 35 s (90 atoms, 6 steps) on 16 vCPUs (AMD EPYC).", "r²SCAN single point with band energies (90 atoms, 9 k-points, bands at 10 k-points, cell with vacuum): 91 s on 16 vCPUs (Intel Xeon).", "r²SCAN single point with band energies, 2 runs (30 atoms, bands at 1 k-point): 19 s (2×2×2 k-mesh) and 28 s (16 k-points) on 4 vCPUs (Intel Xeon).", "HSE06 single point with band energies (30 atoms, 2×2×2 k-mesh, bands at 2 k-points): 28 s on 16 vCPUs (AMD EPYC).", "HSE06 single point (60 atoms, 4 k-points, cell with vacuum): 45 s on 16 vCPUs (AMD EPYC).", "Together these used 29 vCPU-hours.", "These runs were for 6 cuts of its faces together."]}}